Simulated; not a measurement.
{"formula": "CaGa2O4", "space_group": "Ama2", "property": "dielectric response", "method": {"name": "r²SCAN perturbation theory, at 0 K", "program": "dft", "known_error": "In our tests against measurements, in r²SCAN, electronic permittivities of main-group and closed-shell compounds were typically 4% too high (65 crystals)."}, "notes": ["The indices and the reflectance, at normal incidence, hold well below the gap and above the vibrations, and the polarisability is by Clausius and Mossotti's relation. A single permittivity is a mean over directions, and the single index and the reflectance follow from the mean electronic permittivity. The principal indices are listed lowest first, and the birefringence is their spread.", "Tensors have x along a and y in the plane of a and b, and a Born tensor is that of the atom at its site's listed position, with a row for each direction of the field. An element's sites are numbered in the structure's order.", "The listed frequencies are harmonic, at Γ and transverse, with each degenerate set given once, and a negative one is imaginary. Stability away from Γ wasn't calculated.", "The remaining notes are on the crystal's structure and ground state.", "The gap in r²SCAN is typically 20 to 30% too narrow, by our tests."], "caution": "Some of these results are doubtful; see the notes after them.", "structure": {"cell": {"a": 8.401, "b": 8.631, "c": 5.279}, "sites": [["Ca", "4b", 0.25, 0.0184, 0], ["Ga", "8c", 0.0525, 0.1807, 0.4501], ["O", "4a", 0, 0, 0.2836], ["O", "4b", 0.25, 0.2362, 0.323], ["O", "8c", 0.0662, 0.1675, 0.7941]], "relaxed_in": "r²SCAN", "starting_structure": "a calculated one from the Open Quantum Materials Database"}, "values": {"static_permittivity": null, "electronic_permittivity": 3.2, "ionic_permittivity": null, "refractive_index": 1.79, "principal_refractive_indices": [1.772, 1.778, 1.814], "birefringence": 0.042, "reflectance_below_the_gap": 0.08, "electronic_polarisability_Å3_per_formula_unit": 9.66, "static_permittivity_tensor": null, "electronic_permittivity_tensor": [[3.14, 0, 0], [0, 3.16, 0], [0, 0, 3.29]], "born_charges_e": [{"site": "Ca", "mean": 2.45, "tensor": [[2.64, 0, 0], [0, 2.45, -0.11], [0, -0.06, 2.25]]}, {"site": "Ga", "mean": 2.65, "tensor": [[2.54, 0.11, -0.1], [0.02, 2.59, 0.26], [0.17, -0.18, 2.84]]}, {"site": "O1", "mean": -1.94, "tensor": [[-1.64, -0.47, 0], [-0.47, -2.48, 0], [0, 0, -1.7]]}, {"site": "O2", "mean": -1.95, "tensor": [[-2.62, 0, 0], [0, -1.65, -0.18], [0, -0.1, -1.58]]}, {"site": "O3", "mean": -1.93, "tensor": [[-1.73, 0.44, 0.17], [0.4, -1.75, -0.14], [0.03, -0.05, -2.32]]}], "infrared_active_frequencies_cm-1": [-52, 39, 136, 150, 171, 180, 189, 196, 199, 199, 234, 265, 280, 283, 288, 290, 294, 340, 438, 459, 466, 557, 574, 606, 658, 678, 679, 686, 742, 759], "permittivity_that_each_adds": null, "other_optical_frequencies_cm-1": [107, 142, 192, 245, 275, 460, 542, 666, 772], "highest_polar_longitudinal_frequency_cm-1": 775}, "measured": ["Measured on Ca(GaO2)2 (phase not stated): refractive index 1.778 (at 589 nm, greatest principal value).", "Measured on Ca(GaO2)2 (phase not stated): refractive index 1.751 (at 589 nm, least principal value)."], "ground_state": {"method": "r²SCAN", "program": "dft", "energy_above_hull_meV_per_atom": 53, "magnetic_order": "none"}, "notes_on_the_results": {"notes": ["The static permittivity is too unsure to count as a result. A vibration at Γ is imaginary, at 52i cm⁻¹, so in r²SCAN the crystal would distort, unless zero-point motion or heat holds it. The ions' response holds only at a minimum. Moving the atoms along the vibration at 52i cm⁻¹ would lower the space group to Cc. From the electrons and the real vibrations alone, the static permittivity would be 10.1 along a, 14.4 along b and 8.51 along c, with a mean of 11.0. That leaves out a polar vibration that came out imaginary or at zero, so a real crystal's value may be far higher for a field along that vibration's dipole.", "The lowest optical vibration's kinetic energy is 63% O and 31% Ga, and the highest one's 91% O.", "By site, the lowest vibration's kinetic energy is 48% O3, 31% Ga and 14% O1.", "The remaining notes are on the crystal's structure and ground state.", "The crystal lies 53 meV per atom above another structure of this formula, a measured one (COD 2002270) in space group Pna2_1."]}, "run_times": {"this_property": ["r²SCAN DFPT Γ-point phonons, permittivity and Born charges with their ground state (14 atoms, 48 k-points, further k-points of its own for the field's response): 37 s on 16 vCPUs (Intel Xeon)."]}}